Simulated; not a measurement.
{"formula": "Cs2Li4SbAs", "space_group": "Pmm2", "property": "spin–orbit splittings at the band edges", "method": {"name": "r²SCAN with spin–orbit coupling", "program": "dft", "known_error": "In our tests on 11 semiconductors with no atom heavier than tellurium, r²SCAN's split-off energies were typically 5% under the measured ones (in Carrier and Wei, arXiv:cond-mat/0403409), while its gaps are usually too narrow, and its spin splittings have had only one test against measurement (Sakano et al., arXiv:1205.3005)."}, "notes": ["The bands, and so the gap, were made self-consistent with spin–orbit coupling, with no atom moved.", "The remaining notes are on the crystal's structure and ground state.", "Without spin–orbit coupling, a narrow gap in r²SCAN+rVV10 of a compound of Sb, Te, Hg or Tl can be too wide as well as too narrow."], "values": {"r²SCAN_gap_without_the_coupling_eV": 1.13, "r²SCAN_gap_with_the_coupling_eV": 1.1, "valence_top_at": "Γ", "conduction_bottom_at": "Γ", "valence_spin_splitting_meV": 0, "valence_spin_splitting_coefficient_α_eV_Å": "under 0.05", "conduction_spin_splitting_meV": 0, "conduction_spin_splitting_coefficient_α_eV_Å": 0.05}, "structure": {"cell": {"a": 4.631, "b": 7.238, "c": 6.887}, "sites": [["Cs", "1a", 0, 0, 0], ["Cs", "1d", 0.5, 0.5, 0.1928], ["Li", "2g", 0, 0.1766, 0.5054], ["Li", "2h", 0.5, 0.3015, 0.6626], ["Sb", "1b", 0, 0.5, 0.7265], ["As", "1c", 0.5, 0, 0.4583]], "relaxed_in": "r²SCAN+rVV10", "starting_structure": "a calculated one from the Open Quantum Materials Database"}, "ground_state": {"method": "r²SCAN+rVV10", "program": "dft", "energy_above_hull_meV_per_atom": 24, "magnetic_order": "none"}, "notes_on_the_results": {"notes": ["Without the coupling, neither edge is a threefold level that lies clear of the other bands, so no split-off energy is given.", "Spins at the valence edge: the band's two branches lie within 1 meV of each other. Near Γ they have no splitting that is linear in k, or one with a coefficient under 0.05 eV Å. The fit gives about 0.023, which is too small to be resolved here.", "Spins at the conduction edge: the band's two branches lie within 1 meV of each other. Near Γ they part by 2αk, with a linear coefficient α of 0.05 eV Å along [0 1 0], under 0.05 along [1 0 0], and next to nothing at right angles to both. The spins circle round the point at right angles to k, in Rashba's pattern. Their component along any one axis makes up at most 59% of their squared length, with each direction of k weighted by its splitting squared. Rashba's pattern makes up 99% of the spins' squared length, with the same weights."]}, "run_times": {"this_property": ["r²SCAN single point, 2 runs (8 atoms): 4 s (48 k-points) and 11 s (200 k-points) on 4 vCPUs.", "r²SCAN single point with band energies, 2 runs (8 atoms, 48 k-points): 8 s (bands at 5 k-points) and 9 s (bands at 84 k-points) on 4 vCPUs.", "r²SCAN+SOC single point with band energies (8 atoms, 48 k-points, with a search for the band edges over many further k-points): 82 s on 16 vCPUs (Intel Xeon).", "Together these used 24 vCPU-minutes."]}}